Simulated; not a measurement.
{"formula": "SrNiGa2", "space_group": "Cmcm", "property": "orbital make-up of the electronic states", "method": {"name": "r²SCAN, with Löwdin's projections of the states", "program": "our DFT code", "known_error": "In our tests on 61 crystals, our DFT code and VASP agreed within 0.05 eV on a centre and 1 point on a share nine times in ten, but another choice of orbitals often changes a share by 10 to 60% of itself, and typically moves a centre by 0.1 eV, or by 0.3 for an early metal's d and 0.7 for a metal's p."}, "notes": ["Our DFT code projects the states on free atoms' orbitals, made orthogonal by Löwdin's method, and our own script averages over energy, so counts and shares are approximate.", "A shell's centre is the mean energy of the middle 80% of its filled states, over all its element's atoms, and its marks are the means around their 10% and 90% points. Its count includes its share of the bonds, so a formally empty shell has one too.", "Energies are from the Fermi level, and states are counted down to −12 eV, or −17 for Ga 4s and Ga 4p. A shell may have gaps between its marks, so its centre is a mean and needn't be a level. Weight in a distant band can pull a mark far out, and the centre too.", "Densities of states are of both spins, and are converged to about 5%, except beside narrow peaks and in dips. Those at the Fermi level are averaged over about 0.1 eV, so beside a steep edge they take in its tail.", "The rest of the states lies in shells that aren't named, such as most elements' outer s, or in no orbital, as between the atoms. Most metals' empty p shells aren't projected on, so their neighbours' counts and shares take in part of that weight.", "The empty d shell of Sr is projected on for the shares, and not for the counts.", "The d shell of Sr is wide enough to take in part of the neighbours' states, so its weight at the Fermi level can be too high."], "values": {"filled_shells": {"Ni 3d": {"electrons_per_atom": 8.9, "centre_eV": -1.86, "lower_mark_eV": -3.0, "upper_mark_eV": -1.0}, "Ga 4s": {"electrons_per_atom": 1.3, "centre_eV": -6.44, "lower_mark_eV": -9.2, "upper_mark_eV": -2.2}, "Ga 4p": {"electrons_per_atom": 2.5, "centre_eV": -2.79, "lower_mark_eV": -7.0, "upper_mark_eV": -0.5}}, "states_at_the_fermi_level_per_eV_per_atom": 0.48, "mean_states_per_eV_per_atom_in_ranges_from_the_fermi_level": {"−1.5 to 0 eV": 0.71, "−0.3 to 0 eV": 0.47, "0 to 0.3 eV": 0.46, "0 to 1.5 eV": 0.37}, "shares_at_the_fermi_level_percent": {"Ga 4p": 42, "Ni 3d": 24, "Sr 4d": 23, "Ga 4s": 5, "the rest": 6}, "states_at_the_fermi_level_per_eV_per_atom_of_its_element": {"Sr 4d": 0.43, "Ni 3d": 0.46, "Ga 4s": 0.046, "Ga 4p": 0.41}}, "structure": {"cell": {"a": 4.042, "b": 11.245, "c": 7.065}, "sites": [["Sr", "4c", 0, 0.0466, 0.25], ["Ni", "4c", 0, 0.7773, 0.25], ["Ga", "8f", 0, 0.3204, 0.0606]], "relaxed_in": "r²SCAN", "starting_structure": "a calculated one from the Alexandria database"}, "ground_state": {"method": "r²SCAN", "program": "our DFT code", "energy_above_hull_meV_per_atom": 22, "magnetic_order": "none"}, "notes_on_the_results": {"notes": ["Within 1.5 eV of the Fermi level the density of states, per eV and atom and averaged over about 0.1 eV, is highest (1.02) at −1.30 eV. Within 1.5 eV of the Fermi level it is lowest (0.28) at +1.25 eV."]}, "run_times": {"this_property": ["Our DFT code, r²SCAN single point with density of states, 2 runs (8 atoms, 405 k-points, 2,890-point k-mesh for the density of states): 27 to 33 s each on 16 vCPUs (AMD EPYC).", "Of these, the runs added for the analysis of the shells (methods run: r²SCAN) used 7.2 vCPU-minutes.", "Of these, the runs added for the analysis of the Fermi level (methods run: r²SCAN) used 8.8 vCPU-minutes.", "A calculation may also rest on runs that weren't added for it."]}}